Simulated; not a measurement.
{"formula": "SrPdZn", "space_group": "Pnma", "property": "orbital make-up of the electronic states", "method": {"name": "r²SCAN, with Löwdin's projections of the states", "program": "our DFT code", "known_error": "In our tests on 61 crystals, our DFT code and VASP agreed within 0.05 eV on a centre and 1 point on a share nine times in ten, but another choice of orbitals often changes a share by 10 to 60% of itself, and typically moves a centre by 0.1 eV, or by 0.3 for an early metal's d and 0.7 for a metal's p."}, "notes": ["Our DFT code projects the states on free atoms' orbitals, made orthogonal by Löwdin's method, and our own script averages over energy, so counts and shares are approximate.", "A shell's centre is the mean energy of the middle 80% of its filled states, over all its element's atoms, and its marks are the means around their 10% and 90% points. Its count includes its share of the bonds, so a formally empty shell has one too.", "In our tests against measurement (in arXiv:1505.05245 and arXiv:2007.11150), r²SCAN put the d states of Zn and Cd 1.6 to 3.2 eV too high.", "Energies are from the Fermi level, and states are counted down to −12 eV, or −17 for Zn 3d. A shell may have gaps between its marks, so its centre is a mean and needn't be a level. Weight in a distant band can pull a mark far out, and the centre too.", "Densities of states are of both spins, and are converged to about 5%, except beside narrow peaks and in dips. Those at the Fermi level are averaged over about 0.1 eV, so beside a steep edge they take in its tail.", "The empty d shell of Sr is projected on for the shares, and not for the counts.", "The d shell of Sr is wide enough to take in part of the neighbours' states, so its weight at the Fermi level can be too high."], "caution": "Some of these results are doubtful; see the notes after them.", "values": {"filled_shells": {"Pd 4d": {"electrons_per_atom": 9.7, "centre_eV": -2.94, "lower_mark_eV": -3.8, "upper_mark_eV": -2.3}, "Zn 3d": {"electrons_per_atom": 10.0, "centre_eV": -7.37, "lower_mark_eV": -7.4, "upper_mark_eV": -7.3}}, "states_at_the_fermi_level_per_eV_per_atom": 0.37, "mean_states_per_eV_per_atom_in_ranges_from_the_fermi_level": {"−1.5 to 0 eV": 0.32, "−0.3 to 0 eV": 0.32, "0 to 0.3 eV": 0.4, "0 to 1.5 eV": 0.57}, "shares_at_the_fermi_level_percent": {"Sr 4d": 40, "Pd 4d": 11, "the rest": 49}, "states_at_the_fermi_level_per_eV_per_atom_of_its_element": {"Sr 4d": 0.44, "Pd 4d": 0.12, "Zn 3d": 0.005}}, "structure": {"cell": {"a": 7.509, "b": 4.557, "c": 7.791}, "sites": [["Sr", "4c", 0.0087, 0.25, 0.1961], ["Pd", "4c", 0.3081, 0.25, 0.9074], ["Zn", "4c", 0.1722, 0.25, 0.5828]], "relaxed_in": "r²SCAN", "starting_structure": "a calculated one from the Materials Cloud three-dimensional crystals database, as copied in the data set Massive Atomic Diversity"}, "ground_state": {"method": "r²SCAN", "program": "our DFT code", "energy_above_hull_meV_per_atom": 0, "magnetic_order": "none"}, "notes_on_the_results": {"notes": ["Within 1.5 eV of the Fermi level the density of states, per eV and atom and averaged over about 0.1 eV, is highest (0.70) at +1.30 eV. Within 1.5 eV of the Fermi level it is lowest (0.24) at −0.35 eV.", "The rest of the states lies in shells that aren't named, such as most elements' outer s, or in no orbital, as between the atoms. At the Fermi level it is so large that the named shells are a poor description. Most metals' empty p shells aren't projected on, so their neighbours' counts and shares take in part of that weight."]}, "run_times": {"this_property": ["Our DFT code, r²SCAN single point with density of states, 2 runs (12 atoms, 200 k-points, 1,215-point k-mesh for the density of states): 36 to 39 s each on 16 vCPUs.", "Of these, the runs added for the analysis of the shells (methods run: r²SCAN) used 9.6 vCPU-minutes.", "Of these, the runs added for the analysis of the Fermi level (methods run: r²SCAN) used 10 vCPU-minutes.", "A calculation may also rest on runs that weren't added for it."]}}